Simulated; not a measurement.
{"formula": "AgZnPS4", "space_group": "I-4", "property": "Bader charges", "method": {"name": "r²SCAN, with Bader's analysis of the density", "program": "our DFT code", "known_error": "In our tests on over 100 crystals, our DFT code's and VASP's mean charges of an element differed by 0.01 e in the median, and by about 0.3 e at most, in perchlorates, where our DFT code's match a calculation with all the electrons."}, "notes": ["A Bader charge is not an oxidation state: in a salt it's usually smaller, and in an alloy it also counts how the atoms share the space.", "Our own script averages the atoms' charges, and gives any maximum of the density on a bond between two like atoms of a non-metal or metalloid to those atoms.", "The remaining notes are on the crystal's structure and ground state.", "r²SCAN puts Cu's and Ag's filled d levels too high, so such a compound's gap is typically 0.6 to 1.1 eV too narrow, and can close."], "values": {"mean_charges_e": {"Ag": 0.47, "Zn": 0.98, "P": 1.53, "S": -0.74}, "mean_basin_volumes_Å3": {"Ag": 21.3, "Zn": 13.4, "P": 10.5, "S": 27.6}}, "structure": {"cell": {"a": 5.797, "c": 9.269}, "sites": [["Ag", "2a", 0, 0, 0], ["Zn", "2b", 0, 0, 0.5], ["P", "2c", 0, 0.5, 0.25], ["S", "8g", 0.2026, 0.2693, 0.3611]], "relaxed_in": "r²SCAN", "starting_structure": "a calculated one from the Open Quantum Materials Database"}, "ground_state": {"method": "r²SCAN", "program": "our DFT code", "energy_above_hull_meV_per_atom": 0, "magnetic_order": "none"}, "run_times": {"this_property": ["Our DFT code, r²SCAN single point with Bader charges (7 atoms, 245 k-points): 16 s on 4 vCPUs (AMD EPYC)."]}}